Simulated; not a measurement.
{"formula": "IrIn4S", "space_group": "Imma", "property": "optical response and colour of a metal", "method": {"name": "r²SCAN", "program": "dft", "known_error": "In our tests on 21 metals, its reflectance near 633 nm missed the measured one by 4 percentage points in the median, but by 19 to 28 in copper, TiN and AuAl₂, and in an earlier test by 38 in VN."}, "notes": ["The spectrum is that of independent particles, without local fields or spin–orbit coupling. The free electrons' damping isn't calculated, but taken as 0.1 eV. The transitions between bands are smeared by 0.1 eV, and their lifetimes, which would smooth peaks and dips, are left out.", "A reflectance is a flat surface's at normal incidence, and the colour is that of its mirror reflection in daylight. They and ε are means over polarisations. The film is free-standing and has that mean ε, and the sunlight is AM1.5G. The sphere is far smaller than the wavelength, and a value for a range is a mean over photon energy.", "The lowest plasmon is taken as the first energy at which ε₁ rises through zero with an ε₂ under 2, or under 5 if that zero is sharp. The strongest peak of energy loss can lie far higher. Over 8 eV ε₁ often grazes zero, so the plasmon can be many eV wide, and another zero could have counted. Its energy hasn't been tested against measurement."], "values": {"unscreened_plasma_energy_of_free_electrons_eV": 3.39, "least_unscreened_plasma_energy_over_polarisations_eV": 3.32, "polarisation_of_plasmon_and_onset": "none, as they are those of the mean ε", "lowest_plasmon_eV": 13.24, "interband_onset_eV": null, "reflectance_percent": {"450 nm": 41, "550 nm": 45, "633 nm": 41, "650 nm": 41}, "permittivity_at_633_nm": {"ε1": 8.3, "ε2": 13}, "interband_ε2": {"0.5 eV": 32, "0.75 eV": 13, "1 eV": 11, "1.25 eV": 13, "1.5 eV": 14, "2 eV": 13, "3 eV": 12, "5 eV": 10}, "colour_CIELAB": {"L*": 73, "a*": -5, "b*": 2, "C*": 6}, "sunlight_absorbed_by_an_opaque_piece_percent": 54, "daylight_through_a_10_nm_film_percent": 28, "width_of_hyperbolic_range_eV": 0.0, "absorption_of_a_small_sphere_in_water_um2_per_um3": {"400 to 700 nm": 14, "700 to 1350 nm": 7.1}, "mean_interband_ε2_from_800_to_2500_nm": 15}, "structure": {"cell": {"a": 6.584, "b": 12.634, "c": 6.677}, "sites": [["Ir", "4a", 0, 0, 0], ["In", "8g", 0.25, 0.1046, 0.25], ["In", "8g", 0.25, 0.6322, 0.25], ["S", "4e", 0, 0.25, 0.4132]], "relaxed_in": "r²SCAN", "starting_structure": "a calculated one from the Alexandria database"}, "ground_state": {"method": "r²SCAN", "program": "dft", "energy_above_hull_meV_per_atom": 99, "magnetic_order": "none"}, "notes_on_the_results": {"notes": ["The free electrons' plasma energy is 3.39 eV (3.4 along a, 3.3 along b and 3.5 along c). The mean ε₁ first rises through zero at 0.94 eV, but with an ε₂ of 12 that is too damped to count as a plasmon. The lowest zero that is sharp, or has little loss, is the plasmon at 13.24 eV.", "Up to 8 eV, the mean ε₂ of the transitions between bands has a local peak of 18 at 2.4 eV. It is already over 1 at 0.3 eV, the lowest energy that is looked at, so no onset is given. A clear window, in which it stays under 1 just above the plasmon, is looked for only where the plasmon lies under 5 eV.", "Between 0.5 and 5 eV, a small sphere of it in water absorbs with its most prominent peak at 0.92 eV, where its cross-section for each volume is 7.5 μm² per μm³ and ε is −0.79 + 9.1i for the polarisation that absorbs most. By 5 eV that cross-section has risen further, to 53. The sphere's plasmon needs ε₁ near −3.5 and a small ε₂.", "From 4.10 eV to 4.39 eV, ε₁ is negative for one polarisation and positive for another, and that is the widest of several such stretches. But to count as hyperbolic it has to be larger in size than ε₂ in both, and no such range is 0.05 eV wide. Within that stretch it comes nearest at 4.23 eV, where ε is −0.52 + 14i along a, −1.3 + 14i along b and 1.1 + 13i along c."]}, "run_times": {"this_property": ["r²SCAN single point with independent-particle optics (12 atoms, 245 k-points, 164 bands, k·p interpolation between the k-points): 4.0 min on 4 vCPUs (Intel Xeon)."]}}